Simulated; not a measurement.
{"formula": "Nb2RhIr9", "space_group": "P4/mmm", "property": "band gap", "method": {"name": "HSE06, without phonons or spin–orbit coupling", "program": "dft", "known_error": "In our tests HSE06 closed several narrow gaps, of up to 0.3 eV, and an optical one of 0.75 eV. A zero can also be false where the real crystal has a lower symmetry."}, "structure": {"cell": {"a": 3.879, "c": 11.647}, "sites": [["Nb", "2g", 0, 0, 0.3304], ["Rh", "1a", 0, 0, 0], ["Ir", "1c", 0.5, 0.5, 0], ["Ir", "2e", 0, 0.5, 0.5], ["Ir", "2h", 0.5, 0.5, 0.3331], ["Ir", "4i", 0, 0.5, 0.1655]], "relaxed_in": "r²SCAN", "starting_structure": "a calculated one from the Alexandria database"}, "values": {"band_gap_eV": 0.0, "band_gap_with_spin_orbit_eV": null}, "ground_state": {"method": "r²SCAN", "program": "dft", "energy_above_hull_meV_per_atom": 42, "band_gap_eV": 0.0, "band_gap_with_spin_orbit_eV": 0.0, "magnetic_order": "none"}, "notes_on_the_results": {"notes": ["HSE06 with spin–orbit coupling wasn't run, since so plain a metal would have no gap with it either."]}, "run_times": {"this_property": ["HSE06 single point with band energies (12 atoms, 147 k-points, bands at 7 k-points): 55 s on 16 vCPUs (Intel Xeon)."]}}